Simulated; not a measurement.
{"material": "amorphous SiO₂/largely crystalline HfO₂ with an oxide layer of 50% Al and 50% Mg", "family": "dipole layers between amorphous silica and largely crystalline hafnia", "design": {"dopant": "Al", "codopant": "Mg", "share": 50}, "added_cations_1e14_per_cm2": {"Al": 3.63, "Mg": 3.63}, "method": "Learned potentials made this structure. NEP89 quenched the two films, and PET-MAD relaxed them, and then, with every mass set to 25 u, melted the middle of the stack at 5000 K, held it at 3200 K for 4.5 ps, cooled it to 1400 K in 9 ps and then to 100 K, and relaxed it. r²SCAN at 500 eV (PAW, Γ point, dipole correction) then relaxed it for up to 12 steps, towards 0.12 eV/Å. Atoms tagged 0 stayed where the potentials put them, and those tagged 2 moved as one body. The undoped stacks' and crystalline oxides' values were calculated beforehand in the DFT code, with the same PAW files. A threshold shift is the vacuum step of a blank, which is the same stack with a layer of HfO₂, less this stack's.", "check_against_measurements": "This method missed its check: for six elements, differences between mean shifts were 0.32 V off, where 0.25 was allowed and predicting no change gives 0.44. That supports a large change's direction, and not its size. The other quantities are unchecked. Measured with Al alone, in other stacks: +40 mV for each 10¹⁴/cm² (Suarez-Segovia et al., IEEE Electron Device Letters), and +0.12 V for 0.56 nm of its oxide (Zheng et al., IEEE Transactions on Electron Devices, 2022).", "limits": "There is no silicon channel, gate metal or fixed charge, and the layer was put at the interface by hand. The potentials have no explicit long-range electrostatics. PET-MAD's energies favour large dipoles more than r²SCAN's do, so it probably exaggerates differences between layers. The slab's free faces can set its gap. The melt's height is fixed by an assumed volume for each oxide, which the added thickness mostly repeats.", "note": "This is one small glass. Its step scatters from glass to glass by 0.6 to 1.2 V, depending on the layer, so only the mean of many is a prediction. A state's shares are as the DFT code divides it among the atoms, and another division would give other shares.", "zero_of_the_shifts": "The blank only adds HfO₂ to HfO₂, which should shift nothing, yet its vacuum step lies 0.26 ± 0.05 V from that of the stack with no layer, for an unknown cause. So the zero of these shifts is unsure by about that much, and those from the blank were mostly more negative than the measured ones.", "threshold_shift_of_all_cells_V": {"mean": -0.264, "standard_error": 0.083, "cells": 128, "mean_from_the_stack_with_no_layer": 0.0}, "r2SCAN": {"vacuum_step_hafnia_less_silica_eV": -1.559, "slab_gap_eV": 4.135, "highest_filled_state_shares": {"O": 0.94, "Si": 0.03, "Hf": 0.01, "Mg": 0.01, "Al": 0.01}, "lowest_empty_state_shares": {"O": 0.39, "Si": 0.0, "Hf": 0.6, "Mg": 0.0, "Al": 0.0}, "threshold_shift_V": 0.561, "largest_force_left_eV_per_angstrom": 0.076, "dopants": {"Al": {"effective_coordination_number": 3.91, "oxygen_bond_angstrom": 1.772, "share_of_its_oxygens_on_Si": 0.2, "share_of_its_oxygens_on_Hf": 0.73}, "Mg": {"effective_coordination_number": 3.73, "oxygen_bond_angstrom": 2.01, "share_of_its_oxygens_on_Si": 0.53, "share_of_its_oxygens_on_Hf": 0.53}}, "Si_O_Si_bridges": 43, "oxygens_on_one_Si": 10, "O_O_bonds": 0}, "structure_from_the_learned_potentials": {"cell_angstrom": [10.5, 10.5, 29.0], "elements": "O O Si Si Si Si O Si O O O Si O O O O O O O O Si Si Si Si O O O O O O O Si O O O O O O Si O Si O O O Si Si Si Si O O Si Si Si O O O Si O O O O O O Si Si Si O O O O O O Hf O O O Hf O Hf O O Hf Hf O Hf O O O O Hf O Hf Hf O O O O O O O O O O O O O O O O Hf O O Hf Hf O Hf O O O O Hf Hf Hf O Hf Hf Hf Hf O O O O O O Hf O O O O Hf Hf O O Hf Mg Al Al O Al O Mg O Mg O O Al O Mg O O O O", "tags": "010000111110011101010010010000100010011011011011111011111011000100110000112111222221222122211122112221212111111212222112121212211211222112112121111111111111111111", "positions_angstrom": [[1.488, 1.186, 7.291], [3.474, 1.465, 10.213], [5.208, 3.607, 6.635], [2.001, 6.512, 8.856], [0.108, 1.765, 7.985], [2.524, 10.424, 7.065], [4.271, 3.151, 12.029], [8.504, 2.027, 13.112], [3.24, 0.629, 12.658], [6.068, 9.684, 16.129], [8.067, 1.054, 14.384], [10.142, 4.735, 8.285], [2.964, 9.984, 8.583], [0.569, 0.608, 12.063], [4.852, 9.758, 10.576], [10.0, 2.666, 13.369], [0.076, 7.246, 5.491], [2.053, 2.132, 17.473], [6.92, 10.474, 6.503], [4.664, 7.525, 11.621], [5.449, 0.636, 6.837], [6.545, 5.991, 6.776], [4.403, 4.732, 11.837], [3.738, 6.014, 6.5], [5.057, 3.62, 8.251], [6.662, 4.001, 10.412], [7.717, 6.801, 6.02], [5.443, 2.107, 6.158], [2.614, 6.814, 5.667], [1.752, 9.341, 6.133], [2.344, 7.19, 10.283], [5.653, 4.68, 9.314], [9.348, 0.839, 7.476], [1.266, 7.563, 7.859], [7.156, 8.593, 11.086], [9.539, 5.99, 7.464], [3.376, 6.123, 8.084], [9.218, 6.269, 16.468], [9.447, 5.791, 10.851], [9.103, 8.836, 6.606], [5.646, 8.831, 11.622], [0.02, 1.555, 9.625], [10.342, 3.314, 7.505], [7.438, 3.201, 12.901], [7.068, 4.446, 11.941], [9.23, 7.217, 6.42], [3.261, 1.906, 11.786], [9.242, 7.525, 15.438], [4.436, 5.152, 10.267], [9.283, 4.635, 9.662], [9.948, 0.678, 10.897], [4.172, 0.146, 9.462], [3.085, 7.182, 11.715], [8.222, 5.539, 11.894], [9.126, 7.219, 10.07], [2.421, 8.132, 12.85], [0.838, 1.711, 13.21], [7.96, 9.428, 8.7], [1.885, 2.788, 12.498], [9.635, 9.652, 10.558], [6.523, 4.466, 6.209], [3.907, 4.44, 6.072], [3.986, 0.092, 6.317], [8.435, 8.683, 10.077], [1.427, 7.761, 6.243], [8.323, 10.082, 7.274], [4.259, 0.32, 17.79], [3.092, 5.602, 12.332], [5.176, 6.732, 6.309], [1.083, 5.178, 8.896], [6.45, 5.825, 8.427], [5.37, 0.556, 8.456], [7.882, 1.849, 19.391], [3.647, 0.474, 15.254], [7.554, 4.239, 21.687], [9.81, 8.116, 19.224], [5.831, 9.556, 18.409], [6.744, 5.57, 17.248], [7.554, 8.02, 23.066], [0.559, 6.773, 21.484], [4.054, 4.244, 21.696], [5.805, 5.355, 21.97], [4.052, 8.023, 23.071], [9.212, 5.608, 19.653], [5.804, 0.111, 21.978], [0.554, 4.244, 21.696], [9.304, 1.474, 23.458], [7.205, 3.554, 18.675], [2.303, 1.479, 23.466], [4.054, 2.775, 23.09], [5.804, 1.476, 23.456], [0.602, 6.579, 19.272], [8.934, 4.572, 17.675], [1.969, 6.158, 14.928], [2.304, 9.171, 23.502], [2.304, 3.923, 23.509], [5.899, 0.7, 19.756], [5.406, 8.411, 19.905], [9.3, 3.919, 23.508], [0.557, 9.498, 21.686], [4.046, 1.526, 21.503], [6.027, 2.048, 16.054], [2.303, 6.728, 23.449], [5.587, 5.611, 19.749], [7.553, 1.521, 21.501], [1.051, 1.094, 14.675], [4.469, 3.255, 18.543], [0.511, 0.12, 17.76], [7.895, 0.725, 17.643], [6.301, 7.297, 16.314], [7.454, 8.37, 18.049], [4.042, 6.774, 21.485], [9.289, 9.582, 18.021], [0.556, 8.021, 23.071], [5.806, 9.167, 23.498], [2.304, 0.117, 21.983], [7.554, 9.494, 21.679], [2.398, 5.564, 19.885], [5.656, 9.433, 13.117], [4.052, 9.498, 21.686], [2.454, 4.059, 18.278], [0.554, 2.774, 23.09], [3.891, 1.543, 19.407], [9.305, 6.724, 23.438], [0.71, 1.503, 19.314], [9.304, 5.355, 21.97], [2.304, 5.361, 21.975], [4.066, 6.945, 19.359], [4.726, 7.022, 15.222], [5.807, 3.921, 23.508], [9.647, 2.806, 18.982], [2.334, 0.293, 19.879], [5.802, 6.727, 23.436], [0.556, 1.526, 21.503], [7.554, 2.772, 23.086], [3.829, 5.496, 17.619], [9.353, 0.357, 19.844], [9.303, 9.164, 23.496], [2.151, 8.795, 15.492], [1.935, 0.4, 16.249], [9.306, 0.111, 21.979], [4.723, 7.94, 17.599], [7.552, 6.767, 21.482], [3.092, 7.042, 16.355], [3.706, 9.682, 13.752], [1.39, 7.698, 14.248], [5.053, 0.67, 16.191], [8.616, 1.258, 11.668], [7.724, 1.834, 16.079], [2.206, 2.873, 19.852], [1.343, 4.79, 12.941], [9.613, 8.914, 16.214], [7.108, 9.68, 14.411], [7.689, 7.809, 14.913], [5.753, 5.141, 12.604], [5.728, 4.521, 18.322], [0.291, 5.688, 11.68], [7.885, 7.141, 19.58], [0.642, 4.962, 17.949], [8.762, 3.19, 16.328], [10.194, 7.503, 14.145], [2.184, 7.507, 18.277]]}, "structure_after_r2SCAN": {"cell_angstrom": [10.5, 10.5, 29.0], "elements": "O O Si Si Si Si O Si O O O Si O O O O O O O O Si Si Si Si O O O O O O O Si O O O O O O Si O Si O O O Si Si Si Si O O Si Si Si O O O Si O O O O O O Si Si Si O O O O O O Hf O O O Hf O Hf O O Hf Hf O Hf O O O O Hf O Hf Hf O O O O O O O O O O O O O O O O Hf O O Hf Hf O Hf O O O O Hf Hf Hf O Hf Hf Hf Hf O O O O O O Hf O O O O Hf Hf O O Hf Mg Al Al O Al O Mg O Mg O O Al O Mg O O O O", "tags": "010000111110011101010010010000100010011011011011111011111011000100110000112111222221222122211122112221212111111212222112121212211211222112112121111111111111111111", "positions_angstrom": [[1.488, 1.186, 7.291], [3.518, 1.504, 10.162], [5.208, 3.607, 6.635], [2.001, 6.512, 8.856], [0.108, 1.765, 7.985], [2.524, 10.424, 7.065], [4.29, 3.134, 12.054], [8.531, 2.044, 12.985], [3.13, 0.631, 12.546], [6.102, 9.756, 15.922], [8.104, 1.056, 14.242], [10.142, 4.735, 8.285], [2.964, 9.984, 8.583], [0.529, 0.583, 12.047], [4.834, 9.719, 10.544], [10.012, 2.692, 13.239], [0.076, 7.246, 5.491], [2.092, 2.185, 17.258], [6.92, 10.474, 6.503], [4.743, 7.473, 11.557], [5.449, 0.636, 6.837], [6.545, 5.991, 6.776], [4.415, 4.714, 11.84], [3.738, 6.014, 6.5], [5.057, 3.62, 8.251], [6.673, 4.007, 10.399], [7.717, 6.801, 6.02], [5.443, 2.107, 6.158], [2.614, 6.814, 5.667], [1.752, 9.341, 6.133], [2.372, 7.196, 10.26], [5.653, 4.68, 9.314], [9.348, 0.839, 7.476], [1.266, 7.563, 7.859], [7.195, 8.611, 11.08], [9.539, 5.99, 7.464], [3.376, 6.123, 8.084], [9.274, 6.307, 16.21], [9.452, 5.801, 10.832], [9.103, 8.836, 6.606], [5.671, 8.813, 11.567], [0.057, 1.554, 9.613], [10.342, 3.314, 7.505], [7.455, 3.212, 12.852], [7.08, 4.468, 11.917], [9.23, 7.217, 6.42], [3.248, 1.936, 11.721], [9.263, 7.566, 15.19], [4.429, 5.122, 10.267], [9.286, 4.631, 9.661], [9.956, 0.663, 10.845], [4.172, 0.146, 9.462], [3.16, 7.165, 11.655], [8.224, 5.569, 11.877], [9.118, 7.206, 10.022], [2.492, 8.172, 12.726], [0.858, 1.744, 13.106], [7.96, 9.428, 8.7], [1.871, 2.825, 12.359], [9.674, 9.63, 10.516], [6.523, 4.466, 6.209], [3.907, 4.44, 6.072], [3.986, 0.092, 6.317], [8.459, 8.677, 10.054], [1.427, 7.761, 6.243], [8.323, 10.082, 7.274], [4.264, 0.356, 17.537], [3.117, 5.609, 12.308], [5.176, 6.732, 6.309], [1.083, 5.178, 8.896], [6.45, 5.825, 8.427], [5.37, 0.556, 8.456], [7.93, 1.89, 19.137], [3.706, 0.57, 15.039], [7.606, 4.273, 21.417], [9.852, 8.145, 18.951], [5.854, 9.581, 18.155], [6.77, 5.618, 16.984], [7.607, 8.054, 22.796], [0.611, 6.808, 21.214], [4.106, 4.279, 21.426], [5.857, 5.39, 21.7], [4.104, 8.057, 22.802], [9.258, 5.642, 19.391], [5.857, 0.146, 21.708], [0.606, 4.278, 21.426], [9.356, 1.508, 23.189], [7.256, 3.589, 18.406], [2.355, 1.513, 23.196], [4.106, 2.809, 22.82], [5.856, 1.51, 23.186], [0.643, 6.616, 19.019], [8.995, 4.601, 17.416], [1.919, 6.203, 14.734], [2.356, 9.206, 23.233], [2.356, 3.958, 23.239], [5.945, 0.729, 19.49], [5.489, 8.41, 19.649], [9.353, 3.954, 23.238], [0.609, 9.532, 21.416], [4.099, 1.56, 21.233], [6.078, 2.138, 15.9], [2.355, 6.763, 23.18], [5.632, 5.618, 19.474], [7.605, 1.556, 21.231], [1.085, 1.192, 14.59], [4.512, 3.288, 18.286], [0.562, 0.14, 17.536], [7.967, 0.78, 17.393], [6.309, 7.328, 16.057], [7.489, 8.422, 17.787], [4.094, 6.808, 21.216], [9.33, 9.622, 17.765], [0.608, 8.056, 22.801], [5.858, 9.201, 23.228], [2.356, 0.151, 21.714], [7.606, 9.528, 21.41], [2.449, 5.596, 19.619], [5.642, 9.464, 13.035], [4.104, 9.533, 21.416], [2.501, 4.102, 18.04], [0.606, 2.808, 22.821], [3.934, 1.587, 19.157], [9.357, 6.758, 23.168], [0.75, 1.545, 19.063], [9.356, 5.389, 21.7], [2.356, 5.396, 21.705], [4.133, 6.962, 19.107], [4.725, 7.069, 14.975], [5.859, 3.955, 23.239], [9.693, 2.846, 18.728], [2.38, 0.334, 19.613], [5.854, 6.761, 23.167], [0.608, 1.56, 21.234], [7.606, 2.806, 22.817], [3.879, 5.521, 17.348], [9.392, 0.393, 19.586], [9.355, 9.199, 23.226], [2.193, 8.85, 15.291], [2.033, 0.448, 16.091], [9.358, 0.145, 21.709], [4.741, 7.985, 17.345], [7.604, 6.802, 21.212], [3.106, 7.074, 16.126], [3.706, 9.701, 13.618], [1.389, 7.776, 14.056], [5.11, 0.755, 15.965], [8.604, 1.274, 11.546], [7.769, 1.888, 15.881], [2.255, 2.914, 19.612], [1.335, 4.874, 12.96], [9.636, 8.956, 15.958], [7.161, 9.726, 14.227], [7.707, 7.841, 14.681], [5.763, 5.131, 12.601], [5.773, 4.539, 18.036], [0.305, 5.731, 11.646], [7.917, 7.171, 19.305], [0.69, 5.001, 17.692], [8.829, 3.236, 16.066], [10.204, 7.577, 13.89], [2.228, 7.544, 18.035]]}, "run_times": ["melt and quench of 2 cells with the learned potential PET-MAD, 64 runs (162 atoms): 2,383 to 5,736 s each on 4 vCPUs (AMD EPYC, Intel Xeon).", "r²SCAN relaxation, 128 runs (162 atoms): 90 to 1,083 s each on 16 vCPUs (AMD EPYC, Intel Xeon).", "HSE06 single point, 4 runs (162 atoms): 473 to 665 s each on 16 vCPUs (AMD EPYC, Intel Xeon)."]}